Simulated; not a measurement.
{"material": "amorphous Hf₀.₉Mg₀.₁O₁.₉ on GaN", "family": "amorphous insulators on GaN and silicon carbide", "design": {"channel": "GaN", "host": "Hf", "guest": "Mg", "share": 0.1, "nitrogen": 0}, "what": "one cell of amorphous Hf₀.₉Mg₀.₁O₁.₉", "formula": "Hf32Mg4O68", "method": "Quenched from the melt with the learned potential PET-MAD, which also gave the vibrations, and relaxed with its cell in r²SCAN (our DFT code). The gap with vibrations is from one snapshot, so its difference from the gap at rest is noisy. A gap is at Γ. It passes over one filled level for every 20 anions, and up to as many empty ones that are spread over fewer than ten atoms. The optical permittivity is from r²SCAN in VASP.", "check_against_measurements": {"summary": "Barriers for holes were compared with 18 photoemission values from three groups, mostly of simple oxides on GaN. A change of insulator within one group's values was 0.63 eV off, against 1.03 eV for predicting no change, but among the metal oxides alone it was hardly better than predicting no change. Barriers for electrons failed the same check (1.6 eV off, no better than no change), and oxynitrides, the interface's own dipole and the other properties are unchecked.", "properties": {"barrier for holes": {"bar": "missed, with an error in a change of 0.63 eV, where 0.5 was allowed and predicting no change gives 1.03", "least_change_taken_as_resolved": "0.65 eV"}}, "failed": {"barrier for electrons": "an error in a change of 1.63 eV, against a bar of 0.50 and 1.60 for predicting no change"}}, "known_limit": "Against 12 measured cases on GaN and SiC, ten of this method's conduction edges were within about 0.8 eV, as often high as low. MgO's was about 3 eV too low, and that of an oxide of Al and Ti 1.5 eV too high. So a change in the barrier for electrons between insulators was no better than predicting none.", "caveats": ["By our own rule, a cell is partly crystallised if its cations' strongest Bragg peak is over half a perfect crystal's. Glassy ones have 0.15 to 0.4 of it, and some lie between.", "The hybrid's gaps of these glasses can miss those of real films by about 2 eV either way. Silica's is 9.9 eV against a measured 8.9 (Afanas'ev and Stesmans, 2000), and MgO's barriers on GaN are 2.3 eV for holes and 0.1 for electrons, against a measured 1.2 and 2.8 (Supardan and colleagues, 2019)."], "quench_ps": 13.8, "partly_crystallised": false, "density_g_cm3": 8.368, "optical_permittivity_zz": 3.927, "gap_ev": {"r2scan": 4.786, "hse06": 5.862, "dielectric_dependent_pbe0": 6.663, "dielectric_dependent_pbe0_with_vibrations": 6.175}, "cations": {"Hf": {"anions_around": 6.469, "median_bond_angstrom": 2.105}, "Mg": {"anions_around": 4.75, "median_bond_angstrom": 2.038}}, "largest_force_left_ev_angstrom": 0.122, "structure_from_learned_potential": {"lattice_angstrom": [[10.969, 0.0, 0.0], [0.0, 10.969, 0.0], [0.0, 0.0, 10.969]], "sites_fractional": [["Hf", 0.716, 0.8224, 0.0424], ["Hf", 0.14, 0.0584, 0.4662], ["O", 0.2904, 0.0034, 0.7201], ["O", 0.1634, 0.8431, 0.0588], ["O", 0.2472, 0.0548, 0.9518], ["O", 0.049, 0.6162, 0.051], ["O", 0.8462, 0.1637, 0.1474], ["Hf", 0.7263, 0.6273, 0.2713], ["O", 0.8118, 0.2509, 0.3563], ["Mg", 0.3392, 0.4052, 0.9846], ["Hf", 0.4977, 0.8605, 0.2518], ["O", 0.2079, 0.5454, 0.3429], ["Mg", 0.8677, 0.4215, 0.7086], ["Hf", 0.3964, 0.9337, 0.5439], ["Hf", 0.2643, 0.6859, 0.456], ["Hf", 0.6373, 0.9764, 0.8032], ["O", 0.2241, 0.4608, 0.853], ["O", 0.5387, 0.4314, 0.2351], ["O", 0.5795, 0.6892, 0.1868], ["O", 0.7589, 0.4874, 0.8585], ["O", 0.7475, 0.0902, 0.735], ["Hf", 0.383, 0.15, 0.7993], ["Hf", 0.9396, 0.5931, 0.491], ["O", 0.7432, 0.844, 0.853], ["Hf", 0.431, 0.1733, 0.3586], ["O", 0.8535, 0.7121, 0.3765], ["O", 0.6373, 0.6737, 0.9445], ["Hf", 0.7329, 0.6694, 0.7753], ["O", 0.5254, 0.027, 0.6544], ["O", 0.7072, 0.0315, 0.9851], ["O", 0.6873, 0.9211, 0.2183], ["O", 0.2086, 0.8726, 0.5309], ["O", 0.36, 0.2563, 0.2119], ["O", 0.7824, 0.4548, 0.2044], ["Hf", 0.2276, 0.1453, 0.1287], ["O", 0.6269, 0.7663, 0.3964], ["Hf", 0.0515, 0.9093, 0.2155], ["Hf", 0.5587, 0.6493, 0.5281], ["O", 0.0257, 0.9194, 0.8331], ["O", 0.4192, 0.2428, 0.9589], ["O", 0.7239, 0.3296, 0.6702], ["O", 0.4985, 0.0025, 0.389], ["Hf", 0.1265, 0.068, 0.7917], ["Hf", 0.9287, 0.3263, 0.224], ["O", 0.3939, 0.025, 0.1485], ["O", 0.6775, 0.7852, 0.6255], ["O", 0.1277, 0.7714, 0.3003], ["Hf", 0.0913, 0.3321, 0.9063], ["O", 0.3603, 0.7694, 0.1478], ["O", 0.9918, 0.4632, 0.8277], ["O", 0.3359, 0.5337, 0.1165], ["O", 0.9887, 0.174, 0.8722], ["O", 0.9099, 0.889, 0.0565], ["Hf", 0.0704, 0.8348, 0.6539], ["O", 0.3764, 0.8173, 0.3867], ["Hf", 0.0358, 0.7707, 0.9466], ["Hf", 0.5591, 0.1551, 0.0448], ["O", 0.8361, 0.5818, 0.6362], ["O", 0.8125, 0.6745, 0.1154], ["O", 0.379, 0.7447, 0.9002], ["Hf", 0.6648, 0.3627, 0.3374], ["O", 0.0988, 0.2839, 0.2642], ["O", 0.4284, 0.5811, 0.4158], ["Hf", 0.8991, 0.072, 0.0004], ["O", 0.3137, 0.0995, 0.4882], ["O", 0.5338, 0.8594, 0.0475], ["O", 0.957, 0.3705, 0.0456], ["O", 0.0797, 0.2174, 0.5002], ["O", 0.0429, 0.4464, 0.5877], ["Hf", 0.4727, 0.6511, 0.0316], ["Hf", 0.7736, 0.8579, 0.4803], ["Hf", 0.3484, 0.8995, 0.0056], ["O", 0.1236, 0.7131, 0.7893], ["O", 0.9661, 0.4593, 0.3642], ["O", 0.6026, 0.1773, 0.2299], ["O", 0.653, 0.2791, 0.9586], ["O", 0.7295, 0.0401, 0.4779], ["O", 0.5624, 0.2591, 0.4558], ["O", 0.6835, 0.5221, 0.428], ["O", 0.2912, 0.5773, 0.6248], ["O", 0.5789, 0.5706, 0.698], ["O", 0.3128, 0.3341, 0.4186], ["Hf", 0.65, 0.178, 0.6077], ["Hf", 0.1291, 0.3709, 0.4275], ["Hf", 0.1401, 0.5432, 0.7167], ["Mg", 0.4086, 0.633, 0.7573], ["O", 0.211, 0.2322, 0.7856], ["O", 0.4863, 0.0306, 0.9016], ["O", 0.8903, 0.6782, 0.8799], ["O", 0.9097, 0.8167, 0.588], ["O", 0.0554, 0.0202, 0.6279], ["O", 0.4306, 0.7614, 0.609], ["Hf", 0.3676, 0.4536, 0.2854], ["Hf", 0.8841, 0.5362, 0.0016], ["O", 0.0557, 0.0706, 0.0954], ["O", 0.1986, 0.3029, 0.0438], ["Hf", 0.7615, 0.0757, 0.2941], ["O", 0.5104, 0.2565, 0.7205], ["Hf", 0.6043, 0.391, 0.8239], ["Mg", 0.1966, 0.6642, 0.1664], ["O", 0.0922, 0.672, 0.5503], ["O", 0.9162, 0.9675, 0.3332], ["O", 0.4739, 0.4997, 0.906], ["O", 0.173, 0.0322, 0.2858]]}, "structure_after_r2scan": {"lattice_angstrom": [[11.662, -0.078, 0.36], [-0.078, 10.768, -0.185], [0.36, -0.185, 10.914]], "sites_fractional": [["Hf", 0.7285, 0.8087, 0.0321], ["Hf", 0.1838, 0.0538, 0.4541], ["O", 0.3234, 0.0037, 0.7397], ["O", 0.1121, 0.7934, 0.0885], ["O", 0.2557, 0.0405, 0.9819], ["O", 0.006, 0.5636, 0.9945], ["O", 0.8397, 0.1448, 0.1532], ["Hf", 0.7069, 0.6374, 0.2871], ["O", 0.7791, 0.2575, 0.357], ["Mg", 0.3405, 0.3969, 0.9739], ["Hf", 0.5078, 0.8593, 0.2522], ["O", 0.2517, 0.6352, 0.3384], ["Mg", 0.8834, 0.4185, 0.6766], ["Hf", 0.4079, 0.9492, 0.5708], ["Hf", 0.2947, 0.7016, 0.5009], ["Hf", 0.6528, 0.9722, 0.7831], ["O", 0.2115, 0.4952, 0.8604], ["O", 0.4733, 0.349, 0.2727], ["O", 0.5457, 0.6585, 0.2139], ["O", 0.7862, 0.4869, 0.8287], ["O", 0.7521, 0.0944, 0.7149], ["Hf", 0.4151, 0.1589, 0.8032], ["Hf", 0.9785, 0.6183, 0.4465], ["O", 0.7178, 0.8256, 0.8496], ["Hf", 0.441, 0.1566, 0.3131], ["O", 0.8258, 0.6921, 0.4086], ["O", 0.6579, 0.6187, 0.9815], ["Hf", 0.7655, 0.6661, 0.7516], ["O", 0.5373, 0.0405, 0.6565], ["O", 0.7264, 0.0442, 0.9605], ["O", 0.683, 0.9074, 0.1939], ["O", 0.2323, 0.8806, 0.5549], ["O", 0.2687, 0.1417, 0.271], ["O", 0.7457, 0.4551, 0.2], ["Hf", 0.1765, 0.1572, 0.1257], ["O", 0.6291, 0.7787, 0.4037], ["Hf", 0.0008, 0.8842, 0.2233], ["Hf", 0.567, 0.6651, 0.5441], ["O", 0.0434, 0.9273, 0.8463], ["O", 0.4376, 0.2397, 0.9703], ["O", 0.734, 0.3435, 0.6466], ["O", 0.546, 0.0167, 0.3569], ["Hf", 0.1624, 0.0825, 0.8137], ["Hf", 0.8893, 0.324, 0.218], ["O", 0.4575, 0.0365, 0.147], ["O", 0.6876, 0.8042, 0.6319], ["O", 0.0353, 0.7247, 0.3089], ["Hf", 0.0753, 0.3917, 0.9383], ["O", 0.3566, 0.8119, 0.1575], ["O", 0.0202, 0.4045, 0.7702], ["O", 0.3703, 0.5259, 0.1094], ["O", 0.0367, 0.1818, 0.9183], ["O", 0.8974, 0.8859, 0.0465], ["Hf", 0.0742, 0.8546, 0.6598], ["O", 0.3959, 0.8412, 0.4037], ["Hf", 0.0206, 0.755, 0.9483], ["Hf", 0.5886, 0.1633, 0.0263], ["O", 0.8864, 0.603, 0.629], ["O", 0.8087, 0.6804, 0.1386], ["O", 0.384, 0.7452, 0.9143], ["Hf", 0.6344, 0.3563, 0.3348], ["O", 0.0493, 0.2617, 0.23], ["O", 0.4373, 0.5882, 0.4486], ["Hf", 0.911, 0.0684, 0.0007], ["O", 0.3508, 0.0985, 0.479], ["O", 0.5488, 0.8282, 0.0424], ["O", 0.9104, 0.3643, 0.0387], ["O", 0.0852, 0.1962, 0.471], ["O", 0.0551, 0.4607, 0.5378], ["Hf", 0.4866, 0.6436, 0.0254], ["Hf", 0.7905, 0.8672, 0.4866], ["Hf", 0.3873, 0.9147, 0.0076], ["O", 0.0978, 0.7093, 0.7826], ["O", 0.9603, 0.4608, 0.334], ["O", 0.6177, 0.1922, 0.2055], ["O", 0.6571, 0.3148, 0.9525], ["O", 0.7282, 0.0436, 0.4797], ["O", 0.559, 0.2393, 0.454], ["O", 0.6475, 0.5214, 0.4233], ["O", 0.2872, 0.5763, 0.6417], ["O", 0.6195, 0.5781, 0.6956], ["O", 0.2594, 0.3895, 0.3549], ["Hf", 0.659, 0.1879, 0.5934], ["Hf", 0.1003, 0.3505, 0.3891], ["Hf", 0.1249, 0.5418, 0.6941], ["Mg", 0.3496, 0.6038, 0.802], ["O", 0.2622, 0.2347, 0.8], ["O", 0.5111, 0.0264, 0.898], ["O", 0.8622, 0.6925, 0.9056], ["O", 0.9304, 0.8586, 0.5788], ["O", 0.11, 0.0426, 0.6447], ["O", 0.4375, 0.7697, 0.6215], ["Hf", 0.3758, 0.5067, 0.2914], ["Hf", 0.8252, 0.528, 0.0096], ["O", 0.0418, 0.0406, 0.1167], ["O", 0.198, 0.3194, 0.0443], ["Hf", 0.724, 0.065, 0.2951], ["O", 0.5319, 0.2735, 0.7216], ["Hf", 0.6202, 0.4129, 0.8063], ["Mg", 0.2048, 0.752, 0.2254], ["O", 0.1113, 0.6874, 0.5533], ["O", 0.8606, 0.9405, 0.3222], ["O", 0.4679, 0.5012, 0.8813], ["O", 0.1286, 0.9436, 0.3231]]}, "run_times": ["r²SCAN and HSE06 on the channel's crystal in our DFT code (4 atoms): 11 s on 16 vCPUs (Intel Xeon).", "melt, quench and vibrations of the glass with PET-MAD, 6 runs (104 atoms): 1,799 to 2,653 s each on 4 vCPUs (AMD EPYC).", "r²SCAN relaxation of the glass in our DFT code, 6 runs (104 atoms): 200 to 712 s each on 16 vCPUs (AMD EPYC).", "levels of the glass in our DFT code, once with HSE06 and twice with dielectric-dependent PBE0, 6 runs (104 atoms): 451 to 629 s each on 16 vCPUs (AMD EPYC).", "melt and quench of the insulator on the channel with PET-MAD, 10 runs (284 atoms): 1,389 to 2,737 s each on 16 vCPUs (AMD EPYC).", "r²SCAN relaxation of the stack in our DFT code, 10 runs (374 atoms): 408 to 1,107 s each on 16 vCPUs (AMD EPYC, Intel Xeon)."]}